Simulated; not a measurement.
{"formula": "HfZrO4", "space_group": "P-1", "property": "orbital make-up of the electronic states", "method": {"name": "r²SCAN, with Löwdin's projections of the states", "program": "our DFT code", "known_error": "In our tests on 61 crystals, our DFT code and VASP agreed within 0.05 eV on a centre and 1 point on a share nine times in ten, but another choice of orbitals often changes a share by 10 to 60% of itself, and typically moves a centre by 0.1 eV, or by 0.3 for an early metal's d and 0.7 for a metal's p."}, "notes": ["Our DFT code projects the states on free atoms' orbitals, made orthogonal by Löwdin's method, and our own script averages over energy, so counts and shares are approximate.", "A shell's centre is the mean energy of the middle 80% of its filled states, over all its element's atoms, and its marks are the means around their 10% and 90% points. Its count includes its share of the bonds, so a formally empty shell has one too.", "What a shell has below the lowest energy that is counted, as in the 2s bands of N, O and F, is left out, so its count can be short.", "Energies are from the valence-band top, and states are counted down to −12 eV. A shell may have gaps between its marks, so its centre is a mean and needn't be a level. Weight in a distant band can pull a mark far out, and the centre too.", "The shares of the highest filled and the lowest empty state are means over any states that are degenerate with them. Those within 0.3 eV can differ, since a flatter band nearby can outweigh that state.", "The rest of the states lies in shells that aren't named, such as most elements' outer s, or in no orbital, as between the atoms. Most metals' empty p shells aren't projected on, so their neighbours' counts and shares take in part of that weight.", "These states are calculated without spin–orbit coupling, which would split Hf 5d.", "The remaining notes are on the crystal's structure and ground state.", "The gap in r²SCAN is typically 20 to 30% too narrow, by our tests."], "structure": {"cell": {"a": 5.134, "b": 5.204, "c": 5.313, "alpha": 89.89, "beta": 80.57, "gamma": 89.85}, "sites": [["Hf", "2i", 0.223, 0.4588, 0.2084], ["Zr", "2i", 0.2246, 0.0427, 0.7095], ["O", "2i", 0.0505, 0.7553, 0.9783], ["O", "2i", 0.052, 0.7404, 0.4781], ["O", "2i", 0.429, 0.1673, 0.3436], ["O", "2i", 0.4319, 0.3343, 0.8448]], "relaxed_in": "r²SCAN", "starting_structure": "an ordered model of a disordered alloy, made by putting other elements into a structure from the Materials Project or the Crystallography Open Database and relaxing it with the learned potential PET-OMat"}, "values": {"filled_shells": {"Hf 5d": {"electrons_per_atom": 1.7, "centre_eV": -3.36, "lower_mark_eV": -4.6, "upper_mark_eV": -1.4}, "Zr 4d": {"electrons_per_atom": 1.7, "centre_eV": -3.32, "lower_mark_eV": -4.7, "upper_mark_eV": -1.4}, "O 2p": {"electrons_per_atom": 4.9, "centre_eV": -2.34, "lower_mark_eV": -4.4, "upper_mark_eV": -0.7}}, "shares_within_0.3_eV_of_the_valence_band_top_percent": {"O 2p": 97, "Zr 4d": 1, "Hf 5d": 1, "the rest": 2}, "shares_within_0.3_eV_of_the_conduction_band_bottom_percent": {"Zr 4d": 59, "Hf 5d": 27, "O 2p": 11, "the rest": 4}, "shares_of_the_highest_filled_state_percent": {"O 2p": 99, "the rest": 1}, "shares_of_the_lowest_empty_state_percent": {"Zr 4d": 59, "Hf 5d": 27, "O 2p": 10, "the rest": 4}}, "ground_state": {"method": "r²SCAN", "program": "our DFT code", "energy_above_hull_meV_per_atom": 0, "magnetic_order": "none"}, "run_times": {"this_property": ["Our DFT code, r²SCAN single point with density of states (12 atoms, 5×5×5 k-mesh, 11×11×11 k-mesh for the density of states): 27 s on 16 vCPUs (AMD EPYC)."]}}